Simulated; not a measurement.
{"formula": "BaSr3Zr4O12", "space_group": "Pm", "property": "spin–orbit splittings at the band edges", "method": {"name": "r²SCAN with spin–orbit coupling", "program": "dft", "known_error": "In our tests on 11 semiconductors with no atom heavier than tellurium, r²SCAN's split-off energies were typically 5% under the measured ones (in Carrier and Wei, arXiv:cond-mat/0403409), while its gaps are usually too narrow, and its spin splittings have had only one test against measurement (Sakano et al., arXiv:1205.3005)."}, "notes": ["The bands, and so the gap, were made self-consistent with spin–orbit coupling, with no atom moved.", "Coordinates of k are in the reciprocal axes of the conventional cell.", "The remaining notes are on the crystal's structure and ground state.", "The gap in r²SCAN is typically 20 to 30% too narrow, by our tests."], "caution": "Some of these results are doubtful; see the notes after them.", "structure": {"cell": {"a": 5.845, "b": 8.259, "c": 5.862, "beta": 90.18}, "sites": [["Ba", "1a", 0.0002, 0, 0.0014], ["Sr", "1a", 0.4896, 0, 0.4873], ["Sr", "1b", 0.4981, 0.5, 0.5337], ["Sr", "1b", 0.9905, 0.5, 0.0411], ["Zr", "2c", 0.4952, 0.2531, 0.0117], ["Zr", "2c", 0.9963, 0.2524, 0.5154], ["O", "1a", 0.5437, 0, 0.0366], ["O", "1a", 0.9279, 0, 0.5099], ["O", "1b", 0.064, 0.5, 0.5087], ["O", "1b", 0.4231, 0.5, 0.9853], ["O", "2c", 0.2226, 0.2294, 0.2386], ["O", "2c", 0.2803, 0.2126, 0.7285], ["O", "2c", 0.7212, 0.2909, 0.2878], ["O", "2c", 0.7764, 0.2862, 0.7926]], "relaxed_in": "r²SCAN", "starting_structure": "a calculated one from the Materials Project"}, "values": {"r²SCAN_gap_without_the_coupling_eV": 4.12, "r²SCAN_gap_with_the_coupling_eV": 4.12, "valence_top_at": "zone-boundary point k = (0.5, 0, −0.5)", "conduction_bottom_at": "Γ", "valence_spin_splitting_meV": 0, "valence_spin_splitting_coefficient_α_eV_Å": "under 0.05", "conduction_spin_splitting_meV": 0, "conduction_spin_splitting_coefficient_α_eV_Å": "under 0.05"}, "ground_state": {"method": "r²SCAN", "program": "dft", "energy_above_hull_meV_per_atom": 9, "magnetic_order": "none"}, "notes_on_the_results": {"notes": ["Without the coupling, the conduction edge at Γ has three levels within 87 meV. With it, the second pair of levels there lies 70 meV higher than the first, and the third 127 meV higher. The closest fit to one threefold level has a split-off energy of 71 meV, with the reverse of the coupling's sign in p orbitals. That doesn't count as a value, since unrelated levels can fit an energy so far under their spread by chance.", "Without the coupling, the valence edge isn't a threefold level that lies clear of the other bands, so it gets no split-off energy.", "Spins at the valence edge: the band's two branches lie within 1 meV of each other. Near the zone-boundary point k = (0.5, 0, −0.5) they have no splitting that is linear in k, or one with a coefficient under 0.05 eV Å. The fit gives about 0.034, which is too small to be resolved here.", "Spins at the conduction edge: the band's two branches lie within 1 meV of each other. Near Γ they have no splitting that is linear in k, or one with a coefficient under 0.05 eV Å. The fit gives about 0.044, which is too small to be resolved here."]}, "run_times": {"this_property": ["r²SCAN+SOC single point with band energies (20 atoms, 36 k-points, with a search for the band edges over many further k-points): 97 s on 16 vCPUs (AMD EPYC)."]}}